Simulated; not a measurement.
{"formula": "CsBa2Nb3O10", "space_group": "P4/mmm", "property": "shifts of the vibrations at Γ with pressure", "method": {"name": "harmonic modes at Γ, from force constants by perturbation theory in r²SCAN, in cells with 2% less and more volume, with the shape and atoms relaxed", "program": "The DFT code, with our own scripts for the modes and their slopes", "known_error": "In our tests on 14 insulators without moments, half of 62 measured slopes, all under 10 cm⁻¹ per GPa, were met within 0.4, and nine in ten within 1.1."}, "notes": ["A Grüneisen parameter is −d ln ν/d ln V, and a slope is that times the frequency over the bulk modulus, both at zero pressure and 0 K.", "Under 50 cm⁻¹ neither a Grüneisen parameter nor a slope counts as a value, since a small error in the forces can change them much.", "In our tests, two codes' Grüneisen parameters differed by up to 0.15 for lines above 170 cm⁻¹, and mostly by up to 0.4 for those from 90 to 150, and none under 90 was compared. For a line near 90 cm⁻¹ that pressure softens fast, they were −5.9 and −4.4.", "Polar modes are taken at their transverse frequencies.", "The remaining notes are on the crystal's structure and ground state.", "The gap in r²SCAN is typically 20 to 30% too narrow, by our tests."], "caution": "Some of these results are doubtful; see the notes after them.", "values": {"highest_mode_slope_cm-1_per_GPa": 5.7, "highest_mode_gruneisen_parameter": 0.49, "least_gruneisen_parameter_of_modes_from_50_cm-1": -0.02, "modes": [{"frequency_cm-1": 44, "symmetry": "Eu", "allowed_in": "infrared", "gruneisen_parameter": null, "slope_cm-1_per_GPa": null, "kinetic_energy_and_motion": "Cs 71%, Nb 17%"}, {"frequency_cm-1": 50, "symmetry": "A2u", "allowed_in": "infrared", "gruneisen_parameter": null, "slope_cm-1_per_GPa": null, "kinetic_energy_and_motion": "Cs 78%"}, {"frequency_cm-1": 59, "symmetry": "Eg", "allowed_in": "Raman", "gruneisen_parameter": 2.3, "slope_cm-1_per_GPa": 1.6, "kinetic_energy_and_motion": "Nb 48%, Ba 36%, O 16%"}, {"frequency_cm-1": 60, "symmetry": "Eu", "allowed_in": "infrared", "gruneisen_parameter": 13.7, "slope_cm-1_per_GPa": 9.9, "kinetic_energy_and_motion": "Nb 54%, O 35%"}, {"frequency_cm-1": 84, "symmetry": "A1g", "allowed_in": "Raman", "gruneisen_parameter": 3.2, "slope_cm-1_per_GPa": 3.3, "kinetic_energy_and_motion": "Nb 48%, Ba 29%, O 23%"}, {"frequency_cm-1": 102, "symmetry": "Eu", "allowed_in": "infrared", "gruneisen_parameter": 4.6, "slope_cm-1_per_GPa": 5.7, "kinetic_energy_and_motion": "Nb 52%, O 41%"}, {"frequency_cm-1": 110, "symmetry": "Eg", "allowed_in": "Raman", "gruneisen_parameter": 3.2, "slope_cm-1_per_GPa": 4.2, "kinetic_energy_and_motion": "Ba 55%, Nb 40%"}, {"frequency_cm-1": 124, "symmetry": "A2u", "allowed_in": "infrared", "gruneisen_parameter": 2.9, "slope_cm-1_per_GPa": 4.3, "kinetic_energy_and_motion": "Nb 62%, O 25%"}, {"frequency_cm-1": 127, "symmetry": "Eu", "allowed_in": "infrared", "gruneisen_parameter": 1.9, "slope_cm-1_per_GPa": 2.9, "kinetic_energy_and_motion": "Ba 42%, Nb 32%, O 27%"}, {"frequency_cm-1": 158, "symmetry": "A1g", "allowed_in": "Raman", "gruneisen_parameter": 1.5, "slope_cm-1_per_GPa": 2.9, "kinetic_energy_and_motion": "Ba 69%, Nb 25%"}, {"frequency_cm-1": 167, "symmetry": "A2u", "allowed_in": "infrared", "gruneisen_parameter": 1.3, "slope_cm-1_per_GPa": 2.6, "kinetic_energy_and_motion": "Ba 53%, Nb 30%, O 17%"}, {"frequency_cm-1": 183, "symmetry": "Eg", "allowed_in": "Raman", "gruneisen_parameter": 3.62, "slope_cm-1_per_GPa": 8.0, "kinetic_energy_and_motion": "O 87%; stretches Nb–O"}, {"frequency_cm-1": 183, "symmetry": "Eu", "allowed_in": "infrared", "gruneisen_parameter": 3.34, "slope_cm-1_per_GPa": 7.4, "kinetic_energy_and_motion": "O 85%; stretches Nb–O"}, {"frequency_cm-1": 237, "symmetry": "Eu", "allowed_in": "infrared", "gruneisen_parameter": 0.24, "slope_cm-1_per_GPa": 0.7, "kinetic_energy_and_motion": "O 93%"}, {"frequency_cm-1": 237, "symmetry": "Eg", "allowed_in": "Raman", "gruneisen_parameter": 0.05, "slope_cm-1_per_GPa": 0.1, "kinetic_energy_and_motion": "O 93%"}, {"frequency_cm-1": 245, "symmetry": "Eu", "allowed_in": "infrared", "gruneisen_parameter": 0.91, "slope_cm-1_per_GPa": 2.7, "kinetic_energy_and_motion": "O 99%"}, {"frequency_cm-1": 279, "symmetry": "B2u", "allowed_in": "neither Raman nor infrared", "gruneisen_parameter": 0.37, "slope_cm-1_per_GPa": 1.3, "kinetic_energy_and_motion": "O 100%"}, {"frequency_cm-1": 297, "symmetry": "B1g", "allowed_in": "Raman", "gruneisen_parameter": 0.53, "slope_cm-1_per_GPa": 1.9, "kinetic_energy_and_motion": "O 100%"}, {"frequency_cm-1": 302, "symmetry": "B2u", "allowed_in": "neither Raman nor infrared", "gruneisen_parameter": 0.55, "slope_cm-1_per_GPa": 2.0, "kinetic_energy_and_motion": "O 100%"}, {"frequency_cm-1": 319, "symmetry": "Eg", "allowed_in": "Raman", "gruneisen_parameter": 0.57, "slope_cm-1_per_GPa": 2.2, "kinetic_energy_and_motion": "O 100%"}, {"frequency_cm-1": 403, "symmetry": "A2u", "allowed_in": "infrared", "gruneisen_parameter": -0.02, "slope_cm-1_per_GPa": -0.1, "kinetic_energy_and_motion": "O 77%, Nb 22%"}, {"frequency_cm-1": 425, "symmetry": "A2u", "allowed_in": "infrared", "gruneisen_parameter": 0.31, "slope_cm-1_per_GPa": 1.6, "kinetic_energy_and_motion": "O 91%"}, {"frequency_cm-1": 454, "symmetry": "A1g", "allowed_in": "Raman", "gruneisen_parameter": 0.36, "slope_cm-1_per_GPa": 2.0, "kinetic_energy_and_motion": "O 87%"}, {"frequency_cm-1": 482, "symmetry": "Eu", "allowed_in": "infrared", "gruneisen_parameter": 1.19, "slope_cm-1_per_GPa": 7.0, "kinetic_energy_and_motion": "O 100%; stretches Nb–O"}, {"frequency_cm-1": 483, "symmetry": "Eg", "allowed_in": "Raman", "gruneisen_parameter": 1.19, "slope_cm-1_per_GPa": 7.0, "kinetic_energy_and_motion": "O 100%; stretches Nb–O"}, {"frequency_cm-1": 553, "symmetry": "Eu", "allowed_in": "infrared", "gruneisen_parameter": 0.86, "slope_cm-1_per_GPa": 5.7, "kinetic_energy_and_motion": "O 100%; stretches Nb–O"}, {"frequency_cm-1": 592, "symmetry": "A2u", "allowed_in": "infrared", "gruneisen_parameter": 0.47, "slope_cm-1_per_GPa": 3.4, "kinetic_energy_and_motion": "O 78%, Nb 22%; stretches Nb–O"}, {"frequency_cm-1": 659, "symmetry": "A1g", "allowed_in": "Raman", "gruneisen_parameter": 0.67, "slope_cm-1_per_GPa": 5.3, "kinetic_energy_and_motion": "O 99%; stretches Nb–O"}, {"frequency_cm-1": 904, "symmetry": "A2u", "allowed_in": "infrared", "gruneisen_parameter": 0.43, "slope_cm-1_per_GPa": 4.7, "kinetic_energy_and_motion": "O 85%; stretches Nb–O"}, {"frequency_cm-1": 951, "symmetry": "A1g", "allowed_in": "Raman", "gruneisen_parameter": 0.49, "slope_cm-1_per_GPa": 5.7, "kinetic_energy_and_motion": "O 85%, Nb 15%; stretches Nb–O"}], "bulk_modulus_GPa": 83, "percent_change_of_axes_for_1_percent_of_volume": {"a": 0.11, "c": 0.77}}, "structure": {"cell": {"a": 3.977, "c": 15.78}, "sites": [["Cs", "1a", 0, 0, 0], ["Ba", "2g", 0, 0, 0.3566], ["Nb", "1d", 0.5, 0.5, 0.5], ["Nb", "2h", 0.5, 0.5, 0.2101], ["O", "2e", 0, 0.5, 0.5], ["O", "2h", 0.5, 0.5, 0.0991], ["O", "2h", 0.5, 0.5, 0.3755], ["O", "4i", 0, 0.5, 0.2349]], "relaxed_in": "r²SCAN", "starting_structure": "a measured one from the Crystallography Open Database"}, "ground_state": {"method": "r²SCAN", "program": "dft", "energy_above_hull_meV_per_atom": 0, "magnetic_order": "none"}, "notes_on_the_results": {"notes": ["Its harmonic spectrum, by frozen waves, has a mode of 59i cm⁻¹ at A, so the crystal may distort at 0 K, and all of this is for the undistorted structure."]}, "run_times": {"this_property": ["r²SCAN relaxation in a fixed cell, 5 runs (16 atoms, 196 k-points): from 12 s (3 steps) to 17 s (6 steps) on 16 vCPUs (AMD EPYC), summing to 71 s.", "r²SCAN DFPT Γ-point phonons with their ground state, 3 runs (16 atoms, 64 k-points): 18 to 63 s each on 16 vCPUs, summing to 1.8 min.", "Together these used 48 vCPU-minutes."]}}